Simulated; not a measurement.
{"formula": "Ti3SnO", "space_group": "Pm-3m", "property": "relaxed structure and formation energy", "method": {"name": "r²SCAN", "program": "dft", "known_error": "On compounds other than oxides and halides in our tests, it missed measured formation enthalpies by 0.06 eV per atom and volumes by 1.6% on average. Its competing phases and elements may have used one too. Put on one zero, their energies agreed within 0.13 meV per atom in nine of ten, but about one magnetic run in fifty ended in another state."}, "notes": ["A learned potential took the relaxation's first steps, and DFT finished it. No distortion of lower symmetry was looked for, except any that an order of spins or orbitals brings, so the crystal may be unstable against one.", "The values with spin–orbit coupling rest on a further run, with no atom moved and the spins started along c. All the others leave it out.", "The hull is built from a list of measured and predicted phases of these elements, in the same method. Most of those were relaxed by a learned potential and then loosely by DFT, which in a few left the potential's cell as it was.", "In our tests the cohesive energies of 22 transition metals missed by 0.4 eV per atom on average, and a compound carries its elements' errors in proportion.", "The states at the Fermi level are averaged over about 0.1 eV.", "The formation energy is relative to ω-Ti (lower in r²SCAN than its usual form), grey Sn and O₂ molecules.", "r²SCAN can give a metal moments that are too large, or that the real one lacks, and can choose the wrong order."], "structure": {"cell": {"a": 4.207}, "sites": [["Ti", "3c", 0, 0.5, 0.5], ["Sn", "1a", 0, 0, 0], ["O", "1b", 0.5, 0.5, 0.5]], "relaxed_in": "r²SCAN", "before_relaxation": {"source": "a calculated one from the Open Quantum Materials Database", "space_group": "Pm-3m", "cell": {"a": 4.199}, "sites": [["Ti", "3c", 0, 0.5, 0.5], ["Sn", "1a", 0, 0, 0], ["O", "1b", 0.5, 0.5, 0.5]]}}, "values": {"formation_energy_eV_per_atom": -1.273, "energy_above_hull_meV_per_atom": 92, "cohesive_energy_eV_per_atom": 5.3, "band_gap_eV": 0.0, "states_at_fermi_level_per_eV_per_atom": 0.74, "unenhanced_sommerfeld_coefficient_mJ_per_K2_per_mol_of_atoms": 1.75, "density_g_per_cm3": 6.21, "volume_Å3_per_atom": 14.89, "magnetic_order": "ferromagnetic", "kind_of_order_is_decided_in_this_method": true, "net_moment_μB_per_formula_unit": 3.35, "formation_energy_with_spin_orbit_eV_per_atom": -1.274, "band_gap_with_spin_orbit_eV": 0.0, "states_at_fermi_level_with_spin_orbit_per_eV_per_atom": 0.74, "dimensions_of_bonding": 3, "is_polar": false, "nearest_neighbours_Å": {"Ti–O": 2.1, "Ti–Sn": 2.97}, "neighbours": {"Ti": "2 O at 2.10 Å (180° apart), 8 Ti at 2.97 Å and 4 Sn at 2.97 Å", "Sn": "12 Ti at 2.97 Å [cuboctahedron]", "O": "6 Ti at 2.10 Å [OTi₆ octahedron]"}, "lowest_mixture_of_other_formulas": [{"formula": "Ti6Sn2O", "space_group": "P-3m1", "share_of_atoms": 0.554, "formation_energy_eV_per_atom": -0.942, "structure_is_by_analogy": true}, {"formula": "TiO", "space_group": "P-62m", "share_of_atoms": 0.277, "formation_energy_eV_per_atom": -2.804, "structure_is_from": "the Materials Project"}, {"formula": "Ti6Sn5", "space_group": "P6_3/mmc", "share_of_atoms": 0.169, "formation_energy_eV_per_atom": -0.397, "structure_is_from": "the Materials Project"}], "energy_above_that_mixture_meV_per_atom": 92}, "notes_on_the_results": {"notes": ["Another structure of this formula, one from OQMD in space group Cmcm, lies 33 meV per atom below the crystal. That structure has a formation energy of −1.307 eV per atom and 14.8 Å³ per atom, and is listed with 10 atoms in its primitive cell. On its own mesh of k-points, that structure's gap is zero in r²SCAN."]}, "run_times": {"relaxation_and_ground_state": ["The learned potential PET-MAD, first guess at the structure, which DFT may not use (5 atoms): 11 s on 4 vCPUs (AMD EPYC).", "r²SCAN single point, 11 runs: from 6 s (5 atoms, 686 k-points, light settings) to 34 s (10 atoms, 432 k-points, spin-polarised, light settings) on 4 vCPUs (AMD EPYC), summing to 2.8 min.", "r²SCAN single point, 2 runs (20 atoms, spin-polarised): 12 s (256 k-points, light settings) and 19 s (432 k-points) on 16 vCPUs (AMD EPYC).", "r²SCAN relaxation (5 atoms, 500 k-points, spin-polarised, 5 steps): 10 s on 4 vCPUs (AMD EPYC).", "r²SCAN relaxation, 6 runs (spin-polarised): from 14 s (10 atoms, 294 k-points, 5 steps) to 28 s (10 atoms, 576 k-points, 4 steps) on 16 vCPUs (AMD EPYC), summing to 2.0 min.", "r²SCAN single point (5 atoms, 686 k-points, spin-polarised, light settings): 28 s on 4 vCPUs (AMD EPYC).", "r²SCAN single point with band energies (5 atoms, 12×12×12 k-mesh, bands at 118 k-points, spin-polarised): 24 s on 4 vCPUs (AMD EPYC).", "r²SCAN single point with density of states (5 atoms, 256 k-points, 2,048-point k-mesh for the density of states, spin-polarised): 13 s on 4 vCPUs (AMD EPYC).", "r²SCAN+SOC single point with density of states (5 atoms, 256 k-points, 2,048-point k-mesh for the density of states): 28 s on 16 vCPUs (AMD EPYC).", "Together these used 64 vCPU-minutes."]}}